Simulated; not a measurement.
{"formula": "Hf2Rh3Ir3", "space_group": "Pmmm", "property": "electric field gradients and quadrupole couplings", "method": {"name": "r²SCAN", "program": "dft", "known_error": "These runs use's own PAW data, which differ from the ground state's."}, "notes": ["The gradients are for atoms at rest. Vzz is the tensor's principal value of largest size. A coupling is the size of eQVzz/h, for the isotope's tabulated quadrupole moment Q (Stone, IAEA, INDC(NDS)-0833, 2021). A site's number counts its element's sites in the structure's order.", "Spin–orbit coupling is left out, which can move the gradients at and beside Hf and Ir. In our tests it moved some heavy elements' by next to nothing, and Bi's in Bi₂Se₃ by over half."], "caution": "Some of these results are doubtful; see the notes after them.", "structure": {"cell": {"a": 3.923, "b": 3.941, "c": 7.847}, "sites": [["Hf", "2q", 0, 0, 0.2494], ["Rh", "1b", 0.5, 0, 0], ["Rh", "1d", 0.5, 0, 0.5], ["Rh", "1e", 0, 0.5, 0], ["Ir", "1g", 0, 0.5, 0.5], ["Ir", "2t", 0.5, 0.5, 0.2505]], "relaxed_in": "r²SCAN", "starting_structure": "a calculated one from the Alexandria database"}, "values": {"sites": {"Hf": {"Vzz_1e21_V_per_m2": -3.05, "asymmetry": 0.98, "isotope": "177Hf", "quadrupole_coupling_size_MHz": 248, "highest_NQR_line_MHz": 47.7}, "Rh1": {"Vzz_1e21_V_per_m2": -2.91, "asymmetry": 0.52}, "Rh2": {"Vzz_1e21_V_per_m2": -2.61, "asymmetry": 0.29}, "Rh3": {"Vzz_1e21_V_per_m2": -2.79, "asymmetry": 0.18}, "Ir1": {"Vzz_1e21_V_per_m2": -5.82, "asymmetry": 0.36, "Vzz_axis": "along a", "isotope": "191Ir", "quadrupole_coupling_size_MHz": 115, "highest_NQR_line_MHz": 58.6}, "Ir2": {"Vzz_1e21_V_per_m2": -6.57, "asymmetry": 0.15, "Vzz_axis": "along c", "isotope": "191Ir", "quadrupole_coupling_size_MHz": 130, "highest_NQR_line_MHz": 65.1}}}, "ground_state": {"method": "r²SCAN", "program": "dft", "energy_above_hull_meV_per_atom": 1, "magnetic_order": "none"}, "notes_on_the_results": {"notes": ["By Löwdin's projections in the DFT code, Ir1's d orbitals hold 7.91 electrons, and dxy + dx²−y² − (dxz + dyz)/2 − dz² is +0.06, with z along the axis of Vzz; Ir2's d orbitals hold 7.93 electrons, and dxy + dx²−y² − (dxz + dyz)/2 − dz² is +0.07, with z along the axis of Vzz. These counts move charge from anions to cations, so they compare only between sites with like neighbours, and to about 0.03 electron. A positive imbalance makes Vzz more positive, but uneven p orbitals, which aren't counted, often outweigh it.", "The gradient at Ir1 and Ir2 is less sure than the known error says.", "At Hf, Rh1, Rh2 and Rh3, a coarser mesh of k-points may change the gradient by up to a quarter, or by 0.04 × 10²¹ V/m² where it is small.", "Where the asymmetry is near 1, Vzz's sign and axis say little."]}, "run_times": {"this_property": ["r²SCAN single point with electric field gradients (8 atoms, 3,150 k-points): 78 s on 4 vCPUs (AMD EPYC).", "r²SCAN single point with electric field gradients on a coarser k-mesh as a check (8 atoms, 1,408 k-points): 56 s on 4 vCPUs (Intel Xeon).", "r²SCAN single point (8 atoms, 800 k-points): 57 s on 4 vCPUs (Intel Xeon).", "Together these used 13 vCPU-minutes."]}}